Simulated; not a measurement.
{"material": "amorphous SiO₂/largely crystalline HfO₂ with an oxide layer of 75% Ti and 25% Li", "family": "dipole layers between amorphous silica and largely crystalline hafnia", "design": {"dopant": "Li", "codopant": "Ti", "share": 75}, "added_cations_1e14_per_cm2": {"Li": 1.81, "Ti": 5.44}, "method": "Learned potentials made this structure. NEP89 quenched the two films, and PET-MAD relaxed them, and then, with every mass set to 25 u, melted the middle of the stack at 5000 K, held it at 3200 K for 4.5 ps, cooled it to 1400 K in 9 ps and then to 100 K, and relaxed it. r²SCAN at 500 eV (PAW, Γ point, dipole correction) then relaxed it for up to 12 steps, towards 0.12 eV/Å. Atoms tagged 0 stayed where the potentials put them, and those tagged 2 moved as one body. The undoped stacks' and crystalline oxides' values were calculated beforehand in the DFT code, with the same PAW files. A threshold shift is the vacuum step of a blank, which is the same stack with a layer of HfO₂, less this stack's.", "check_against_measurements": "This method missed its check: for six elements, differences between mean shifts were 0.32 V off, where 0.25 was allowed and predicting no change gives 0.44. That supports a large change's direction, and not its size. The other quantities are unchecked. No measured shift was compared for Li. Measured with Ti alone, in other stacks: about +0.25 V for 1 nm of its oxide (Maeng et al., Applied Physics Letters 96, 082905, 2010).", "limits": "There is no silicon channel, gate metal or fixed charge, and the layer was put at the interface by hand. The potentials have no explicit long-range electrostatics. PET-MAD's energies favour large dipoles more than r²SCAN's do, so it probably exaggerates differences between layers. The slab's free faces can set its gap. The melt's height is fixed by an assumed volume for each oxide, which the added thickness mostly repeats.", "note": "This is one small glass. Its step scatters from glass to glass by 0.6 to 1.2 V, depending on the layer, so only the mean of many is a prediction. A state's shares are as the DFT code divides it among the atoms, and another division would give other shares.", "zero_of_the_shifts": "The blank only adds HfO₂ to HfO₂, which should shift nothing, yet its vacuum step lies 0.26 ± 0.05 V from that of the stack with no layer, for an unknown cause. So the zero of these shifts is unsure by about that much, and those from the blank were mostly more negative than the measured ones.", "threshold_shift_of_all_cells_V": {"mean": -0.454, "standard_error": 0.077, "cells": 128, "mean_from_the_stack_with_no_layer": -0.189}, "r2SCAN": {"vacuum_step_hafnia_less_silica_eV": -0.555, "slab_gap_eV": 3.387, "highest_filled_state_shares": {"Si": 0.0, "O": 0.94, "Hf": 0.04, "Ti": 0.02, "Li": 0.0}, "lowest_empty_state_shares": {"Si": 0.01, "O": 0.22, "Hf": 0.03, "Ti": 0.74, "Li": 0.0}, "threshold_shift_V": -0.973, "largest_force_left_eV_per_angstrom": 0.11, "dopants": {"Li": {"effective_coordination_number": 4.42, "oxygen_bond_angstrom": 2.091, "share_of_its_oxygens_on_Si": 0.44, "share_of_its_oxygens_on_Hf": 0.44}, "Ti": {"effective_coordination_number": 4.22, "oxygen_bond_angstrom": 1.867, "share_of_its_oxygens_on_Si": 0.2, "share_of_its_oxygens_on_Hf": 0.76}}, "Si_O_Si_bridges": 44, "oxygens_on_one_Si": 8, "O_O_bonds": 0}, "structure_from_the_learned_potentials": {"cell_angstrom": [10.5, 10.5, 29.0], "elements": "Si O O O O O O O O O Si O Si O O Si Si Si O O O O Si O O O O O Si O O Si O O O Si Si O O O O O O O O Si O Si O O Si Si Si O Si Si Si Si O O Si O O Si O O O Si O O Si O O O Hf Hf Hf O O Hf Hf O O O O Hf O O O Hf O O Hf O O O Hf O O Hf Hf Hf O Hf O O O O Hf O Hf O O O Hf Hf O O O O Hf O Hf O Hf O O O O Hf O O O O O O O Hf O O O O Hf Hf O O O O O Ti O Li Ti O Ti O Ti Ti O Ti O O O Li O", "tags": "101111111000101100001001001001001111110001001000101111111000110011000111211211111111222211121212121221211221222221112122212122121222112111211222111111111111111111111", "positions_angstrom": [[8.614, 4.11, 13.421], [1.604, 3.578, 8.888], [8.979, 1.577, 10.028], [2.621, 2.631, 11.349], [8.136, 5.344, 12.462], [8.025, 9.768, 10.228], [6.691, 10.229, 12.759], [5.334, 5.13, 11.045], [5.52, 9.199, 10.716], [5.848, 6.997, 9.251], [1.526, 3.075, 7.355], [8.261, 9.441, 5.624], [9.546, 2.081, 11.461], [1.726, 1.472, 7.29], [10.027, 6.935, 11.869], [0.475, 8.221, 11.999], [8.939, 3.014, 6.27], [4.393, 4.19, 7.297], [9.164, 0.213, 7.747], [5.529, 4.785, 6.239], [4.601, 1.178, 10.564], [5.599, 0.946, 6.452], [9.341, 0.075, 6.129], [10.401, 9.111, 13.201], [7.541, 5.536, 7.808], [2.897, 3.779, 6.691], [4.865, 3.051, 12.499], [0.413, 10.182, 5.867], [8.28, 0.438, 9.067], [1.91, 7.65, 12.441], [4.138, 5.215, 8.53], [7.196, 8.347, 6.256], [0.206, 3.185, 11.043], [7.462, 7.878, 11.961], [1.239, 1.018, 9.796], [0.021, 0.136, 13.715], [1.518, 9.902, 9.695], [5.487, 5.123, 13.868], [1.435, 9.415, 8.107], [3.192, 10.084, 6.219], [8.231, 4.339, 5.567], [7.659, 3.852, 14.707], [5.116, 2.912, 7.993], [6.744, 0.899, 8.782], [8.362, 6.536, 9.979], [7.1, 5.345, 6.249], [7.702, 2.66, 7.294], [7.386, 6.855, 8.752], [2.947, 9.655, 10.402], [7.171, 6.848, 5.568], [1.468, 2.577, 10.198], [4.706, 6.021, 9.819], [3.972, 1.853, 11.892], [8.485, 2.822, 12.408], [4.443, 10.152, 10.04], [8.464, 6.661, 11.593], [6.968, 9.338, 11.434], [1.708, 10.411, 6.851], [7.702, 8.119, 7.786], [9.097, 1.572, 5.478], [4.762, 4.646, 12.507], [4.485, 7.546, 13.028], [4.488, 10.1, 8.448], [6.295, 1.896, 7.591], [0.492, 9.033, 10.582], [7.602, 7.191, 14.594], [5.653, 8.899, 6.274], [4.717, 10.113, 6.839], [10.487, 3.394, 6.781], [3.216, 5.296, 12.567], [3.297, 6.927, 12.143], [3.535, 6.891, 10.525], [4.673, 5.996, 23.521], [8.806, 2.364, 19.434], [5.695, 7.049, 14.59], [6.112, 9.5, 21.995], [10.301, 9.448, 18.091], [1.678, 2.879, 15.481], [8.886, 9.61, 19.627], [7.604, 0.7, 19.349], [2.664, 8.048, 19.352], [3.05, 2.005, 17.6], [3.728, 2.488, 19.828], [6.318, 6.205, 19.637], [2.232, 5.998, 23.47], [0.862, 2.499, 21.99], [9.924, 9.498, 23.521], [4.997, 0.749, 21.704], [3.581, 6.172, 19.673], [5.417, 0.154, 14.281], [8.964, 5.154, 19.16], [10.246, 7.749, 21.707], [5.088, 9.509, 17.388], [4.998, 7.747, 21.708], [1.117, 5.802, 19.939], [10.248, 4.249, 21.705], [8.588, 7.461, 16.262], [2.232, 2.499, 23.463], [4.185, 7.694, 17.832], [8.778, 4.247, 23.098], [6.115, 2.498, 22.0], [5.02, 2.548, 18.208], [9.924, 5.998, 23.521], [7.565, 7.951, 19.429], [3.619, 9.85, 18.887], [4.998, 4.247, 21.707], [2.273, 0.746, 21.508], [4.092, 4.432, 18.102], [0.863, 5.999, 21.995], [2.232, 9.502, 23.468], [3.526, 4.246, 23.096], [7.483, 2.501, 23.477], [7.526, 4.244, 21.514], [5.992, 0.743, 17.974], [2.454, 4.176, 19.434], [0.053, 5.977, 18.271], [7.525, 0.754, 21.514], [9.863, 8.853, 16.193], [7.524, 7.748, 21.513], [4.673, 9.497, 23.519], [3.526, 0.746, 23.093], [6.324, 2.491, 19.879], [6.112, 5.997, 21.997], [10.168, 4.221, 13.973], [3.527, 7.747, 23.097], [7.482, 9.502, 23.468], [6.307, 9.468, 19.851], [2.276, 4.25, 21.509], [1.18, 9.608, 19.831], [8.777, 7.748, 23.097], [9.926, 2.497, 23.518], [10.246, 0.748, 21.703], [6.789, 3.767, 17.685], [1.305, 4.513, 17.568], [4.673, 2.496, 23.522], [1.155, 2.58, 19.839], [1.199, 0.362, 17.492], [2.312, 0.98, 19.316], [7.483, 5.999, 23.47], [9.254, 0.554, 14.622], [9.206, 7.552, 18.311], [2.275, 7.748, 21.513], [0.862, 9.498, 21.993], [8.778, 0.748, 23.098], [9.773, 5.771, 16.333], [4.896, 3.098, 16.018], [5.445, 8.925, 15.343], [3.895, 0.186, 15.979], [3.917, 0.797, 13.095], [0.21, 3.941, 15.858], [5.636, 5.932, 16.361], [1.204, 4.104, 12.716], [7.839, 3.811, 19.443], [1.225, 7.752, 18.035], [6.229, 4.187, 15.874], [9.516, 2.807, 16.4], [2.223, 1.054, 16.069], [4.917, 6.082, 18.399], [6.9, 8.274, 17.484], [8.421, 1.331, 15.96], [10.376, 1.001, 12.336], [8.688, 0.404, 17.505], [6.713, 1.164, 15.35], [3.039, 3.709, 16.538], [1.358, 0.358, 14.577]]}, "structure_after_r2SCAN": {"cell_angstrom": [10.5, 10.5, 29.0], "elements": "Si O O O O O O O O O Si O Si O O Si Si Si O O O O Si O O O O O Si O O Si O O O Si Si O O O O O O O O Si O Si O O Si Si Si O Si Si Si Si O O Si O O Si O O O Si O O Si O O O Hf Hf Hf O O Hf Hf O O O O Hf O O O Hf O O Hf O O O Hf O O Hf Hf Hf O Hf O O O O Hf O Hf O O O Hf Hf O O O O Hf O Hf O Hf O O O O Hf O O O O O O O Hf O O O O Hf Hf O O O O O Ti O Li Ti O Ti O Ti Ti O Ti O O O Li O", "tags": "101111111000101100001001001001001111110001001000101111111000110011000111211211111111222211121212121221211221222221112122212122121222112111211222111111111111111111111", "positions_angstrom": [[8.617, 4.164, 13.276], [1.604, 3.578, 8.888], [8.966, 1.631, 9.938], [2.578, 2.738, 11.345], [8.044, 5.385, 12.378], [8.052, 9.773, 10.213], [6.743, 10.33, 12.682], [5.323, 5.16, 10.997], [5.496, 9.301, 10.694], [5.848, 6.997, 9.251], [1.526, 3.075, 7.355], [8.261, 9.441, 5.624], [9.512, 2.142, 11.364], [1.726, 1.472, 7.29], [9.906, 7.07, 11.938], [0.415, 8.304, 12.01], [8.939, 3.014, 6.27], [4.393, 4.19, 7.297], [9.164, 0.213, 7.747], [5.529, 4.785, 6.239], [4.536, 1.292, 10.463], [5.599, 0.946, 6.452], [9.341, 0.075, 6.129], [10.394, 9.242, 13.2], [7.541, 5.536, 7.808], [2.897, 3.779, 6.691], [4.848, 3.123, 12.482], [0.413, 10.182, 5.867], [8.28, 0.438, 9.067], [1.83, 7.65, 12.4], [4.138, 5.215, 8.53], [7.196, 8.347, 6.256], [0.17, 3.244, 10.979], [7.314, 7.891, 11.866], [1.246, 1.045, 9.782], [0.003, 0.299, 13.628], [1.503, 9.923, 9.691], [5.581, 5.277, 13.751], [1.435, 9.415, 8.107], [3.192, 10.084, 6.219], [8.231, 4.339, 5.567], [7.732, 3.833, 14.606], [5.116, 2.912, 7.993], [6.744, 0.899, 8.782], [8.392, 6.57, 9.954], [7.1, 5.345, 6.249], [7.702, 2.66, 7.294], [7.386, 6.855, 8.752], [2.93, 9.694, 10.405], [7.171, 6.848, 5.568], [1.438, 2.603, 10.187], [4.679, 6.051, 9.794], [3.947, 1.957, 11.814], [8.434, 2.873, 12.287], [4.406, 10.231, 10.027], [8.392, 6.725, 11.568], [6.949, 9.398, 11.384], [1.708, 10.411, 6.851], [7.702, 8.119, 7.786], [9.097, 1.572, 5.478], [4.778, 4.726, 12.468], [4.408, 7.662, 12.908], [4.488, 10.1, 8.448], [6.295, 1.896, 7.591], [0.462, 9.071, 10.571], [7.6, 7.388, 14.386], [5.653, 8.899, 6.274], [4.717, 10.113, 6.839], [10.487, 3.394, 6.781], [3.232, 5.351, 12.559], [3.23, 6.969, 12.081], [3.473, 6.897, 10.465], [4.64, 6.38, 23.196], [8.803, 2.759, 19.167], [5.694, 7.298, 14.418], [6.079, 9.883, 21.669], [10.291, 9.84, 17.777], [1.775, 3.212, 15.13], [8.864, 9.985, 19.307], [7.607, 1.09, 19.036], [2.626, 8.39, 19.048], [3.039, 2.372, 17.324], [3.714, 2.841, 19.546], [6.321, 6.558, 19.34], [2.198, 6.382, 23.145], [0.829, 2.882, 21.664], [9.891, 9.882, 23.196], [4.964, 1.133, 21.378], [3.571, 6.519, 19.407], [5.422, 0.361, 14.138], [8.957, 5.538, 18.793], [10.213, 8.132, 21.381], [5.116, 9.832, 17.217], [4.965, 8.131, 21.382], [1.111, 6.207, 19.613], [10.214, 4.633, 21.38], [8.633, 7.802, 15.98], [2.198, 2.882, 23.137], [4.159, 8.037, 17.566], [8.745, 4.631, 22.773], [6.082, 2.882, 21.674], [5.008, 2.889, 17.939], [9.891, 6.382, 23.196], [7.591, 8.303, 19.116], [3.601, 10.196, 18.642], [4.964, 4.631, 21.382], [2.24, 1.13, 21.182], [4.102, 4.777, 17.826], [0.83, 6.383, 21.67], [2.199, 9.886, 23.142], [3.492, 4.63, 22.77], [7.45, 2.885, 23.152], [7.492, 4.628, 21.189], [5.987, 1.113, 17.704], [2.455, 4.524, 19.13], [0.087, 6.345, 17.937], [7.492, 1.137, 21.189], [9.838, 9.255, 15.888], [7.491, 8.132, 21.188], [4.64, 9.881, 23.193], [3.492, 1.13, 22.768], [6.319, 2.882, 19.573], [6.079, 6.381, 21.672], [10.171, 4.352, 13.743], [3.494, 8.13, 22.771], [7.449, 9.885, 23.142], [6.284, 9.809, 19.486], [2.242, 4.634, 21.183], [1.144, 9.968, 19.514], [8.744, 8.131, 22.772], [9.893, 2.88, 23.193], [10.213, 1.131, 21.378], [6.818, 4.057, 17.377], [1.376, 4.884, 17.254], [4.64, 2.879, 23.196], [1.138, 2.952, 19.512], [1.21, 0.727, 17.203], [2.288, 1.334, 19.022], [7.45, 6.383, 23.144], [9.268, 0.932, 14.454], [9.25, 7.924, 18.011], [2.242, 8.132, 21.187], [0.829, 9.882, 21.668], [8.745, 1.131, 22.772], [9.849, 6.132, 15.991], [4.874, 3.381, 15.759], [5.432, 9.151, 15.166], [3.936, 0.487, 15.796], [3.87, 0.853, 12.957], [0.292, 4.268, 15.614], [5.609, 6.211, 16.145], [1.36, 3.939, 12.756], [7.836, 4.198, 19.146], [1.235, 8.128, 17.686], [6.21, 4.45, 15.604], [9.668, 3.167, 16.273], [2.277, 1.401, 15.806], [4.899, 6.436, 18.134], [6.928, 8.581, 17.194], [8.392, 1.82, 15.693], [10.357, 1.041, 12.179], [8.686, 0.85, 17.216], [6.696, 1.416, 15.148], [3.062, 4.082, 16.238], [1.374, 0.605, 14.39]]}, "run_times": ["melt and quench of 2 cells with the learned potential PET-MAD, 64 runs (165 atoms): 2,270 to 5,485 s each on 4 vCPUs (AMD EPYC, Intel Xeon).", "r²SCAN relaxation, 128 runs (165 atoms): 124 to 843 s each on 16 vCPUs (AMD EPYC, Intel Xeon).", "HSE06 single point, 4 runs (165 atoms): 485 to 1,230 s each on 16 vCPUs (AMD EPYC, Intel Xeon)."]}